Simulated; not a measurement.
{"formula": "PuIn3", "space_group": "Pm-3m", "property": "relaxed structure and formation energy", "method": {"name": "r²SCAN", "program": "dft", "known_error": "On compounds of Pa to Cm in our tests, with or without rVV10, it missed over 50 measured formation enthalpies by 0.07 to 0.08 eV per atom and 147 volumes by 2.2% on average."}, "notes": ["A learned potential took the relaxation's first steps, and DFT finished it. No distortion of lower symmetry was looked for, except any that an order of spins or orbitals brings, so the crystal may be unstable against one.", "The values with spin–orbit coupling rest on a further run, with no atom moved and the spins started along c. All the others leave it out. With Pa to Cm we haven't tested the coupling's effect on the formation energy, which can differ much between functionals.", "The hull is built from a list of measured and predicted phases of these elements, in the same method. Most of those were relaxed by a learned potential and then loosely by DFT, which in a few left the potential's cell as it was.", "In our tests the cohesive energies of Th to Cm missed by up to 1 eV per atom.", "The density takes Pu's mass number as 244.", "The states at the Fermi level are averaged over about 0.1 eV.", "A partly filled 5f shell has several states in r²SCAN, and a calculation can end in one that is up to 0.1 eV per atom above the lowest, with another gap and another ranking of the magnetic orders. In our tests, r²SCAN's volumes for metals with moments on plutonium ran from 6% too small to 10% too large.", "The moments on plutonium are the spins alone, without the orbital moment, which opposes the spin and is usually as large or larger. The real moments on plutonium, and their order, may be quite different, and in many such metals they vanish. With five 5f electrons plutonium's real moment is about 1 μB at most, and with six it is zero, so a larger spin here doesn't mean a larger real moment.", "Plutonium has no stable isotope, so this crystal is radioactive.", "DFT can miss strong correlation in the 5f bands of plutonium, so the real states at the Fermi level may be quite different.", "r²SCAN can give a metal moments that are too large, or that the real one lacks, and can choose the wrong order."], "caution": "Some of these results are doubtful; see the notes after them.", "values": {"formation_energy_eV_per_atom": -0.428, "energy_above_hull_meV_per_atom": 0, "cohesive_energy_eV_per_atom": 3.04, "band_gap_eV": 0.0, "states_at_fermi_level_per_eV_per_atom": 0.69, "unenhanced_sommerfeld_coefficient_mJ_per_K2_per_mol_of_atoms": 1.64, "density_g_per_cm3": 9.72, "volume_Å3_per_atom": 25.13, "magnetic_order": "antiferromagnetic", "kind_of_order_is_decided_in_this_method": true, "net_moment_μB_per_formula_unit": 0.0, "formation_energy_with_spin_orbit_eV_per_atom": -0.416, "band_gap_with_spin_orbit_eV": 0.0, "states_at_fermi_level_with_spin_orbit_per_eV_per_atom": 0.81, "dimensions_of_bonding": 3, "is_polar": false, "nearest_neighbours_Å": {"Pu–In": 3.29}, "neighbours": {"Pu": "12 In at 3.29 Å [cuboctahedron]", "In": "4 Pu at 3.29 Å and 8 In at 3.29 Å [cuboctahedron]"}, "lowest_mixture_of_other_formulas": [{"formula": "PuIn4", "space_group": "Imma", "share_of_atoms": 0.625, "formation_energy_eV_per_atom": -0.316, "structure_is_from": "Alexandria"}, {"formula": "PuIn2", "space_group": "P6/mmm", "share_of_atoms": 0.375, "formation_energy_eV_per_atom": -0.439, "structure_is_by_analogy": true}], "energy_above_that_mixture_meV_per_atom": -67}, "measured": ["Measured at an unlisted temperature: a = 4.703 Å (Coffinberry and Ellinger, International Conference on Peaceful Uses of Atomic Energy, Geneva 1958: Proceedings 8, 826, 1955; COD 1537750). The relaxed volume is 3.3% smaller.", "The measured magnetic order is antiferromagnetic, by nuclear quadrupole resonance, at low temperature (Chudo et al., Journal of Physics: Condensed Matter, 2014).", "The measured Néel temperature is 14 K, by nuclear quadrupole resonance (Chudo et al., Journal of Physics: Condensed Matter, 2014).", "A real order can be non-collinear, or repeat over a longer distance than any of the few arrangements that are calculated.", "Measured: density 9.9 g/cm³ (partially ordered AuCu3 type, X-ray)."], "structure": {"cell": {"a": 4.65}, "sites": [["Pu", "1a", 0, 0, 0], ["In", "3c", 0, 0.5, 0.5]], "relaxed_in": "r²SCAN", "before_relaxation": {"source": "a measured one from the Crystallography Open Database", "space_group": "Pm-3m", "cell": {"a": 4.703}, "sites": [["Pu", "1a", 0, 0, 0], ["In", "3c", 0, 0.5, 0.5]]}}, "notes_on_the_results": {"notes": ["The formation energy is relative to distorted δ-Pu (not its usual form, antiferromagnetic in r²SCAN, unlike the real metal) and tetragonal In.", "Learned potentials relaxed some other structures of this formula and put them higher, and DFT didn't calculate them, so one may still be lower. The nearest is in space group R-3m, and is estimated to lie about 30 meV per atom higher.", "The relaxed crystal is itself among the listed phases, one from the Materials Project, and the Materials Project or the COD lists a sample in its space group.", "In its magnetic order, a distortion strains the crystal by up to 0.3%, which is averaged out in the structure that is given."]}, "run_times": {"relaxation_and_ground_state": ["r²SCAN single point, 9 runs (spin-polarised): from 7 s (4 atoms, 5×5×5 k-mesh) to 1.7 min (8 atoms, 432 k-points) on 4 vCPUs, summing to 4.6 min.", "r²SCAN relaxation (4 atoms, 500 k-points, spin-polarised, 4 steps): 33 s on 4 vCPUs (AMD EPYC).", "r²SCAN relaxation, 4 runs (spin-polarised, 4 steps): from 31 s (4 atoms, 2,000 k-points) to 56 s (8 atoms, 432 k-points) on 16 vCPUs (AMD EPYC), summing to 2.8 min.", "r²SCAN single point with band energies (8 atoms, 432 k-points, bands at 128 k-points, spin-polarised): 24 s on 16 vCPUs (AMD EPYC).", "r²SCAN single point with density of states (8 atoms, 175 k-points, 1,400-point k-mesh for the density of states, spin-polarised): 9 s on 16 vCPUs (AMD EPYC).", "r²SCAN+SOC single point with density of states (8 atoms, 175 k-points, 1,400-point k-mesh for the density of states): 3.7 min on 16 vCPUs (AMD EPYC).", "Together these used 2.2 vCPU-hours."]}}